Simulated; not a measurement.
{"formula": "RhPt2Ge4", "space_group": "R-3m", "property": "plasma frequency and Fermi velocity", "method": {"name": "r²SCAN", "program": "The DFT code and BoltzTraP2 26.3.1", "known_error": "In our tests on 28 metals, its plasma frequencies missed the measured ones by 13% in the median and were mostly too high, most of all in the magnets Fe and FeSn, at 1.7 and 2.6 times the measured."}, "notes": ["BoltzTraP2 interpolated the bands from 264 irreducible k-points. The sums over the Fermi surface are at 300 K, without spin–orbit coupling. The plasma frequency is Drude's, unscreened. All electrons are taken to have one mean free path λ, which isn't calculated. Correlations that make electrons heavier are left out."], "values": {"plasma_frequency_eV": 5.96, "rms_fermi_velocity_1e5_m_per_s": 8.38, "resistivity_times_mean_free_path_1e-16_ohm_m2": 11.8, "lowest_plasma_frequency_eV": 4.46, "highest_plasma_frequency_eV": 6.58, "resistivity_times_mean_free_path_along_best_axis_1e-16_ohm_m2": 9.81, "resistivity_times_mean_free_path_along_worst_axis_1e-16_ohm_m2": 20.2}, "structure": {"cell": {"a": 3.923, "c": 27.087}, "sites": [["Rh", "3a", 0, 0, 0], ["Pt", "6c", 0, 0, 0.0995], ["Ge", "6c", 0, 0, 0.1971], ["Ge", "6c", 0, 0, 0.3772]], "relaxed_in": "r²SCAN", "starting_structure": "a calculated one from the Alexandria database"}, "ground_state": {"method": "r²SCAN", "program": "dft", "energy_above_hull_meV_per_atom": 104, "magnetic_order": "none"}, "notes_on_the_results": {"notes": ["The plasma frequency is 6.58 eV in the ab plane and 4.46 along c, with a root mean square of 5.96. On their own k-mesh, these sums have 0.33 states per eV and atom at the Fermi level.", "The resistivity times λ is 9.81 × 10⁻¹⁶ Ω m² in the ab plane and 20.2 along c, with a harmonic mean of 11.8."]}, "run_times": {"this_property": ["r²SCAN single point with band energies (7 atoms, 432 k-points, bands at 80 k-points): 15 s on 4 vCPUs (Intel Xeon).", "r²SCAN single point with band energies, 2 runs (7 atoms, 432 k-points): 11 s (bands at 264 k-points) and 19 s (bands at 320 k-points) on 16 vCPUs (Intel Xeon).", "BoltzTraP2, band interpolation and Boltzmann transport, 2 runs (7 atoms, 6 bands): 8 s (80 irreducible k-points) and 8 s (264 irreducible k-points) on 4 vCPUs (AMD EPYC).", "Together these used 10 vCPU-minutes."]}}